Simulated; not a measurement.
{"formula": "Sm(HCO2)3", "space_group": "R3m", "property": "effective masses", "method": {"name": "r²SCAN without spin–orbit coupling or phonons, as the bare bands' conductivity masses, averaged over each edge's carriers at 300 K", "program": "Our DFT code and BoltzTraP2 26.3.1", "known_error": "We have no test with 4f electrons in the core, and in our tests against HSE06 with spin–orbit coupling, r²SCAN's mean masses were 8% off for the electrons of 12 semiconductors and 13% off for the holes of nine, which were mostly too light."}, "notes": ["A carrier's mass is the harmonic mean over directions.", "The distance to the next band is the least at one k-point, among the states within 0.1 eV of the edge.", "Real 4f levels, which are left out, can lie within the gap, and then take the place of a band edge.", "Coordinates of k are in the reciprocal axes of the conventional cell.", "The remaining notes are on the crystal's structure and ground state.", "Sm is calculated as trivalent, with its 4f electrons held in the core, so their moment and levels are left out. Its PAW file is pslibrary's, regenerated with an added f projector that was set by agreement with VASP.", "Sm's empty 4f level may really lie below the conduction band, and narrow the gap.", "The gap in r²SCAN is usually too narrow, unless a real 4f level lies inside it."], "structure": {"cell": {"a": 10.493, "c": 4.029}, "sites": [["Sm", "3a", 0, 0, 0], ["H", "9b", 0.1614, 0.8386, 0.469], ["C", "9b", 0.18, 0.82, 0.2101], ["O", "9b", 0.1329, 0.8671, 0.9834], ["O", "9b", 0.2489, 0.7511, 0.162]], "relaxed_in": "r²SCAN", "starting_structure": "a measured one from the Crystallography Open Database"}, "values": {"electron_mass_mₑ": 1.3, "electron_masses_by_direction_mₑ": {"in the ab plane": 1.2, "along c": 1.6}, "electron_density_of_states_mass_mₑ": 2.1, "effective_density_of_conduction_states_at_300_K_per_cm3": 7.5e+19, "conduction_bottom_at": "zone-boundary point k = (0, 1, 0.5)", "distance_to_the_next_conduction_band_eV": 0.0, "hole_mass_mₑ": 2.2, "hole_masses_by_direction_mₑ": {"in the ab plane": 48, "along c": 0.75}, "hole_density_of_states_mass_mₑ": 15, "effective_density_of_valence_states_at_300_K_per_cm3": 1.5e+21, "valence_top_at": "zone-boundary point k = (0, 1, 0.5)", "distance_to_the_next_valence_band_eV": 0.0}, "ground_state": {"method": "r²SCAN", "program": "our DFT code", "energy_above_hull_meV_per_atom": 125, "magnetic_order_without_4f_moments": "none"}, "notes_on_the_results": {"notes": ["Two bands meet at the conduction bottom.", "Two bands meet at the valence top."]}, "run_times": {"this_property": ["Our DFT code, r²SCAN single point with band energies (13 atoms, 112 k-points, bands at 64 k-points): 14 s on 4 vCPUs (AMD EPYC).", "Our DFT code, r²SCAN single point with band energies, 4 runs (13 atoms, 112 k-points): from 9 s (bands at 167 k-points) to 15 s (bands at 258 k-points) on 16 vCPUs (AMD EPYC), summing to 46 s.", "BoltzTraP2, band interpolation and Boltzmann transport (13 atoms, 5 bands, 461 irreducible k-points): 6 s on 4 vCPUs (Intel Xeon).", "Together these used 14 vCPU-minutes."]}}